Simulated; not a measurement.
{"formula": "Ag3GaSe3", "space_group": "P2_1/c", "property": "Bader charges", "method": {"name": "r²SCAN, with Bader's analysis of the density", "program": "our DFT code", "known_error": "In our tests on over 100 crystals, our DFT code's and VASP's mean charges of an element differed by 0.01 e in the median, and by about 0.3 e at most, in perchlorates, where our DFT code's match a calculation with all the electrons."}, "notes": ["Sites are numbered by element in the order of the structure's list, and are given only where an element's atoms differ by 0.05 e or more.", "A Bader charge is not an oxidation state: in a salt it's usually smaller, and in an alloy it also counts how the atoms share the space.", "Our own script averages the atoms' charges, and gives any maximum of the density on a bond between two like atoms of a non-metal or metalloid to those atoms.", "The remaining notes are on the crystal's structure and ground state.", "r²SCAN puts Cu's and Ag's filled d levels too high, so such a compound's gap is typically 0.6 to 1.1 eV too narrow, and can close."], "values": {"mean_charges_e": {"Ag": 0.35, "Ga": 1.04, "Se": -0.69}, "charges_of_unlike_sites_e": {"Ag1": 0.39, "Ag2": 0.32, "Ag3": 0.33, "Se1": -0.75, "Se2": -0.65, "Se3": -0.69}, "mean_basin_volumes_Å3": {"Ag": 21.6, "Ga": 13.8, "Se": 27.8}}, "structure": {"cell": {"a": 7.096, "b": 7.611, "c": 12.257, "beta": 101.32}, "sites": [["Ag", "4e", 0.073, 0.1456, 0.1524], ["Ag", "4e", 0.3792, 0.6684, 0.3435], ["Ag", "4e", 0.3954, 0.1937, 0.9324], ["Ga", "4e", 0.1785, 0.5848, 0.0641], ["Se", "4e", 0.1378, 0.0649, 0.381], ["Se", "4e", 0.2303, 0.6134, 0.525], ["Se", "4e", 0.3609, 0.1063, 0.6986]], "relaxed_in": "r²SCAN", "starting_structure": "a calculated one from the Alexandria database"}, "ground_state": {"method": "r²SCAN", "program": "our DFT code", "energy_above_hull_meV_per_atom": 98, "magnetic_order": "none"}, "run_times": {"this_property": ["Our DFT code, r²SCAN single point with Bader charges (28 atoms, 75 k-points): 48 s on 16 vCPUs (Intel Xeon)."]}}